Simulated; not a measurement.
{"formula": "Ba4Ta2O9", "space_group": "P6_3/m", "property": "Raman spectrum", "method": {"name": "harmonic modes at Γ, from force constants, Born charges and Raman tensors by perturbation theory in r²SCAN, with Placzek's formula for a powder's areas at 532 nm and 300 K, off resonance", "program": "The DFT code, with our own scripts for the modes, their symmetries and their areas", "known_error": "In our tests on 40 insulators, half of 110 measured Raman lines were met within 1.4%, and nine in ten within 7%; the line of largest area was the one that is measured strongest in 8 of 10 crystals (whose spectra we took from memory), and no efficiency was set against a measured one."}, "notes": ["Strongest means of largest area. Widths aren't calculated, and a narrow line may stand taller.", "The values leave out spin–orbit coupling.", "The remaining notes are on the crystal's structure and ground state.", "In a wide-gap oxide of Ti, V, Nb, Ta, Mo or W, the gap in r²SCAN is typically 0 to 15% below the measured edge of absorption, by our tests."], "caution": "Some of these results are doubtful; see the notes after them.", "structure": {"cell": {"a": 6.095, "c": 16.527}, "sites": [["Ba", "2a", 0, 0, 0.25], ["Ba", "2b", 0, 0, 0], ["Ba", "4f", "1/3", "2/3", 0.1336], ["Ta", "4f", "1/3", "2/3", 0.6596], ["O", "6h", 0.4739, 0.046, 0.25], ["O", "12i", 0.1089, 0.3562, 0.6084]], "relaxed_in": "r²SCAN", "starting_structure": "a calculated one from the Materials Project"}, "values": {"lines_allowed_by_symmetry": 21, "strongest_line_cm-1": 803, "strongest_line_percent_of_area": 17, "strongest_line_efficiency_1e-9_per_cm_per_sr": 67, "total_efficiency_1e-9_per_cm_per_sr": 410, "lines": [{"frequency_cm-1": 38, "symmetry": "E2g", "area_percent_of_strongest": null, "kinetic_energy_and_motion": "Ba 47%, Ta 36%, O 17%"}, {"frequency_cm-1": 49, "symmetry": "E1g", "area_percent_of_strongest": null, "kinetic_energy_and_motion": "O 38%, Ba 32%, Ta 30%; turns Ta₂O₉ groups"}, {"frequency_cm-1": 97, "symmetry": "Ag", "area_percent_of_strongest": 90, "kinetic_energy_and_motion": "Ba 98%"}, {"frequency_cm-1": 101, "symmetry": "E2g", "area_percent_of_strongest": 27, "kinetic_energy_and_motion": "Ba 75%, O 17%"}, {"frequency_cm-1": 127, "symmetry": "E1g", "area_percent_of_strongest": 16, "kinetic_energy_and_motion": "Ba 62%, O 33%"}, {"frequency_cm-1": 130, "symmetry": "E2g", "area_percent_of_strongest": 81, "kinetic_energy_and_motion": "Ba 68%, O 21%"}, {"frequency_cm-1": 153, "symmetry": "E1g", "area_percent_of_strongest": 1, "kinetic_energy_and_motion": "Ta 58%, O 37%; bends Ta₂O₉ groups"}, {"frequency_cm-1": 170, "symmetry": "E2g", "area_percent_of_strongest": 4, "kinetic_energy_and_motion": "O 79%; bends Ta₂O₉ groups"}, {"frequency_cm-1": 170, "symmetry": "Ag", "area_percent_of_strongest": 6, "kinetic_energy_and_motion": "O 94%; turns Ta₂O₉ groups"}, {"frequency_cm-1": 204, "symmetry": "Ag", "area_percent_of_strongest": 6, "kinetic_energy_and_motion": "Ta 77%, O 23%; bends Ta₂O₉ groups"}, {"frequency_cm-1": 273, "symmetry": "Ag", "area_percent_of_strongest": 2, "kinetic_energy_and_motion": "O 96%; bends Ta₂O₉ groups"}, {"frequency_cm-1": 300, "symmetry": "E2g", "area_percent_of_strongest": 2, "kinetic_energy_and_motion": "O 79%, Ta 20%; stretches Ta–O"}, {"frequency_cm-1": 314, "symmetry": "E1g", "area_percent_of_strongest": 62, "kinetic_energy_and_motion": "O 99%; bends Ta₂O₉ groups"}, {"frequency_cm-1": 323, "symmetry": "E2g", "area_percent_of_strongest": 87, "kinetic_energy_and_motion": "O 93%; bends Ta₂O₉ groups"}, {"frequency_cm-1": 360, "symmetry": "Ag", "area_percent_of_strongest": 6, "kinetic_energy_and_motion": "O 90%; bends Ta₂O₉ groups"}, {"frequency_cm-1": 431, "symmetry": "E2g", "area_percent_of_strongest": 51, "kinetic_energy_and_motion": "O 100%; bends Ta₂O₉ groups"}, {"frequency_cm-1": 444, "symmetry": "E1g", "area_percent_of_strongest": 2, "kinetic_energy_and_motion": "O 99%; stretches Ta–O antisymmetrically"}, {"frequency_cm-1": 532, "symmetry": "Ag", "area_percent_of_strongest": 6, "kinetic_energy_and_motion": "O 98%; stretches Ta–O symmetrically"}, {"frequency_cm-1": 638, "symmetry": "E2g", "area_percent_of_strongest": 1, "kinetic_energy_and_motion": "O 93%; stretches Ta–O antisymmetrically"}, {"frequency_cm-1": 638, "symmetry": "E1g", "area_percent_of_strongest": 53, "kinetic_energy_and_motion": "O 94%; stretches Ta–O antisymmetrically"}, {"frequency_cm-1": 803, "symmetry": "Ag", "area_percent_of_strongest": 100, "kinetic_energy_and_motion": "O 98%; stretches Ta–O symmetrically"}], "optical_modes_by_where_symmetry_allows_them": {"Raman": "7Ag + 6E1g + 8E2g", "infrared": "7Au + 8E1u", "neither Raman nor infrared": "7Bg + 8Bu + 7E2u"}, "mean_electronic_permittivity": 3.63}, "ground_state": {"method": "r²SCAN", "program": "dft", "energy_above_hull_meV_per_atom": 0, "magnetic_order": "none"}, "notes_on_the_results": {"notes": ["Its lines under 50 cm⁻¹ aren't counted among the strongest, in the shares or in the efficiencies. They lie close to the laser's own line, and their areas go nearly as the inverse square of an unsure frequency. As calculated, and in percent of the strongest line above 50 cm⁻¹, those areas are 10 at 38 and 182 at 49 cm⁻¹.", "The line at 97 cm⁻¹ is 90% as strong as the strongest, so a small error could make them change places.", "In its harmonic spectrum, by frozen waves, a mode at Γ or on the zone's boundary is too soft, beside the calculation's noise, to be sure of its frequency or that it's real."]}, "run_times": {"this_property": ["r²SCAN DFPT Γ-point phonons, permittivity and Born charges with their ground state (30 atoms, 32 k-points, 32-point k-mesh for the density and further k-points of its own for the field's response): 96 s on 16 vCPUs (AMD EPYC).", "r²SCAN DFPT Raman tensors and χ⁽²⁾ with their ground state (30 atoms, 9 k-points, 32-point k-mesh for the density and further k-points of its own for the field's response): 1.8 min on 16 vCPUs (AMD EPYC).", "Together these used 54 vCPU-minutes."]}}